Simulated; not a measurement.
{"fragment": "cyclo[CH2CH2CH2CHCHCH]", "formula": "C6H9", "face": "RuAl(110)", "about": "Part of a network of reactions for the thermal atomic layer deposition of RuAl on itself. The slab was cut from the crystal at rev-vdW-DF2's lattice (a = 2.993 Å), and is 6.3 Å thick, with its lowest 50% of atoms held and Al and Ru outermost. In rev-vdW-DF2 its surface energy is 42% above that of the lowest face that was tried, (100), at chemical potentials midway between those of the film's equilibria with its two neighbouring solids. In rev-vdW-DF2's tests of this slab with Cl, CO and an adatom, a finer k-mesh than the energies' moved an energy of adsorption by up to 0.007 eV (0.4%), a wider cell (where the site was the same) by 0.01 eV (0.6%), and more held layers by 0.05 eV (2.7%), where the percentages are of those energies' mean size. The clean slab has no moment in rev-vdW-DF2, but r²SCAN+rVV10 has a magnetic state that is 1 meV an atom lower, which isn't used.", "method": "Plane-wave PAW DFT. rev-vdW-DF2 made the structures and vibrations, from starts that learned potentials proposed, and r²SCAN+rVV10, optB88-vdW and RPBE are single points on those structures. optB88-vdW is close kin to rev-vdW-DF2, so their agreement shows little, and RPBE has no dispersion, so it binds large fragments too weakly. A star marks what is adsorbed. Each fragment is alone in its cell on a clean face, where a film that grows is crowded and rough. Energies are electronic, with no zero-point energy unless they say so. The slab is Al32Ru32, with its lowest 32 atoms held, in a cell of 1.01 nm² by 25 Å, with a dipole correction. Its k-mesh is 2×2 shifted for structures and 3×3 for energies, which are extrapolated from a Gaussian smearing of 0.2 eV. Each energy had a search for lower electronic states. rev-vdW-DF2's also tested for a magnet, and the other methods have spin only where it found one. Free molecules and solids were relaxed in rev-vdW-DF2 too, in cells and meshes of their own, and each method has one cutoff for them and the slab. Atoms count as bonded within 1.22 times the sum of their covalent radii plus 0.1 Å, and hollows of different stacking aren't told apart. Wavenumbers are with the slab held still, so by the reduced mass the stretch of a bond to one of its atoms is too low, by up to about half where that atom is much the lighter.", "search": "The learned potential PET-MAD relaxed 112 starts, which were made by docking it at random sites. It then tried 96 changes to the lowest. Another learned potential relaxed 144 more starts. DFT relaxed 5 of the proposed structures.", "known_errors": ["Against 9 binding energies of H, O and small molecules on Ru, Rh and Ir, derived from measurements, the mean absolute error was 0.33 eV (29% of the mean size) in rev-vdW-DF2, 0.49 (43%) in r²SCAN+rVV10, 0.33 (29%) in optB88-vdW and 0.29 (25%) in RPBE. In rev-vdW-DF2, all of them were too strong. RPBE's error is mostly that of NH₃ and two alkanes, which it binds too weakly or not at all. In rev-vdW-DF2, 7 differences between them of over 0.2 eV (0.61 on average) were 25% off, and 100% had the right sign. So rev-vdW-DF2 missed our pass mark (0.2 eV and 25%, with differences under 50% off and 85% right in sign). Trends between faces are barely tested. No measured case had a halogen, a precursor or a large ligand, or was on Mo or a compound.", "A random 75 early fragments were searched again, about three times as hard and from another seed. In rev-vdW-DF2 that found a state over 0.1 eV lower (3% of a mean formation energy) in 6 of them, by at most 0.8 eV. The larger ones among them had had about 50 to 65 starts on PET-MAD, where later ones have 112."], "first_starts_that_became_something_else_on_PET-MAD": {"cyclo[CCH2CH2CH2CHCH]* + H*": 9, "[CH]1[CH]2[CH2][CH2][CH2][CH]12*": 3, "cyclo[CCHCH2CH2CH2CH]* + H*": 2, "cyclo[CCH2CH2CH2CCH]* + 2 H*": 1}, "formation_energy_eV": {"reaction": "6 CH4(g) → cyclo[CH2CH2CH2CHCHCH]* + 7.5 H2(g)", "rev-vdW-DF2": 4.15, "r²SCAN+rVV10": 4.67, "optB88-vdW": 4.25, "RPBE": 6.28, "range": "2.13 eV, 44% of their mean size (0.52 eV without RPBE)", "signs": "agree"}, "in_rev-vdW-DF2": {"bonded": "C to 1 Ru (×2); C to 2 Ru; H to 1 Ru", "bonds_to_the_slab_Å": {"C1–Ru(s)": [2.12], "C3–Ru(s)": [2.26], "C14–Ru(s)": [2.32, 2.37], "H15–Ru(s)": [1.94]}, "own_bonds_Å": {"C1–C3": 1.43, "C3–C5": 1.52, "C5–C8": 1.53, "C8–C11": 1.53, "C1–C14": 1.46, "C11–C14": 1.54, "C14–H15": 1.16}, "bader_charge_e": -0.41, "bader_charges_e": {"C1": -0.13, "C3": -0.11, "C5": 0.05, "C8": 0.03, "C11": 0.03, "C14": -0.26}, "work_function_eV": {"clean": 4.91, "with_it": 4.12}, "d_band_centre_of_the_bonded_atoms_when_clean_eV": -0.83, "largest_move_of_a_slab_atom_Å": 0.35, "wavenumbers_cm-1": "59 82 101 190 216 274 327 339 472 500 577 644 799 821 825 849 879 904 955 975 1023 1049 1106 1121 1164 1201 1230 1231 1277 1297 1320 1352 1387 1394 1422 1427 2334 2690 2873 2884 2916 2945 2967 3001 3014", "poses_and_their_eV_above_it_on_the_structures_mesh": [["C to 1 Ru (×2); C to 2 Ru; H to 1 Ru", 0.0], ["C to 1 Ru (×3); H to 1 Ru", 0.02], ["C to 1 Ru (×3); H to 1 Ru; C to 1 Al and 1 Ru", 0.13], ["C to 1 Ru (×4); H to 1 Ru", 0.2]], "structure_Å": "C1 0.00 0.00 2.26; H2 -0.99 0.42 2.46; C3 1.22 0.73 2.43; H4 1.11 1.81 2.63; C5 2.37 0.10 3.20; H6 2.16 0.29 4.27; H7 3.32 0.62 2.98; C8 2.53 -1.40 3.00; H9 3.12 -1.84 3.82; H10 3.14 -1.59 2.07; C11 1.20 -2.14 2.86; H12 0.73 -2.23 3.85; H13 1.38 -3.17 2.51; C14 0.19 -1.41 1.96; H15 -0.82 -1.99 1.98; Ru(s) 0.82 0.09 0.31; Ru(s) -0.93 -2.26 0.05"}, "run_times": ["a search for a fragment's poses with the learned potential PET-MAD (79 atoms): 338 s on 16 vCPUs (AMD EPYC).", "relaxations with a learned potential, and not DFT (79 atoms): 23 s on one shared H100.", "rev-vdW-DF2 relaxation of a slab, 6 runs (64 to 79 atoms): 22 to 352 s each on 16 vCPUs (AMD EPYC, Intel Xeon).", "rev-vdW-DF2 single point on a slab, with a search for lower electronic states, 4 runs (64 to 79 atoms): 15 to 615 s each on 16 vCPUs (AMD EPYC, Intel Xeon).", "r²SCAN+rVV10 single point on a slab, with a search for lower electronic states, 2 runs (64 to 79 atoms): 181 to 202 s each on 16 vCPUs (Intel Xeon).", "optB88-vdW single point on a slab, with a search for lower electronic states, 2 runs (64 to 79 atoms): 29 to 32 s each on 16 vCPUs (AMD EPYC).", "RPBE single point on a slab, with a search for lower electronic states, 2 runs (64 to 79 atoms): 24 to 65 s each on 16 vCPUs (AMD EPYC, Intel Xeon).", "rev-vdW-DF2 force constants of an adsorbate by finite differences in the DFT code, 3 runs (79 atoms): 375 to 483 s each on 16 vCPUs (AMD EPYC, Intel Xeon)."]}